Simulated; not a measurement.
{"formula": "Ba2TbNbO6", "space_group": "I4/m", "property": "relaxed structure and ground state", "method": {"name": "PBEsol", "program": "our DFT code", "in_general": "The crystal is relaxed with density functional theory in our DFT code, a plane-wave PAW code, using PBEsol, a GGA functional, with spin. DFT starts from a learned potential's guess (PET-MAD or PET-OMat) where that lies near the starting structure, and from the starting structure too where the guess goes far. A few collinear magnetic orders are tried wherever a moment survives, and the relaxation keeps the starting symmetry unless such an order lowers it. All this is at 0 K, for perfectly ordered crystals, without zero-point energy, spin–orbit coupling, a Hubbard U or long-range dispersion forces.", "caveats": ["Holding 4f in the core can leave false steps in formation energy against La and Lu, which keep it in the valence. We haven't measured them in PBEsol. A frozen 4f shell overstates the lanthanides' contraction. In our r²SCAN tests against measured cells, insulators' volumes were typically 2% too large with Pr or Nd and 1 to 2% too small with Dy to Tm, against 0.5% too large with Y, La or Lu.", "Tb's filled 4f level can really lie above the anions' bands, and narrow the gap greatly. Tb₂O₃'s measured optical gap is 3.8 eV (quoted by Gillen et al., arXiv:1208.0503), while in our test HSE06 gave 5.1 with that shell frozen.", "Our PAW files hold the 4f electrons of Tb in the core, as those of a trivalent ion, so its 4f moments and levels are left out unless a method treats that shell by name."]}, "notes": ["Tb is calculated as trivalent, with its 4f electrons held in the core, so their moment and levels are left out. Its PAW file is pslibrary's, regenerated by Quantum ESPRESSO 7.5's atomic code with an added f projector that was set by agreement with VASP."], "values": {"volume_Å3_per_atom": 14.91, "density_g_per_cm3": 6.93, "formation_energy_eV_per_atom": -3.178, "band_gap_eV": 3.14, "least_direct_gap_eV": 3.17, "magnetic_order_without_4f_moments": "none"}, "structure": {"cell": {"a": 5.927, "c": 8.486}, "sites": [["Ba", "4d", 0, 0.5, 0.25], ["Tb", "2a", 0, 0, 0], ["Nb", "2b", 0, 0, 0.5], ["O", "4e", 0, 0, 0.2647], ["O", "8h", 0.2262, 0.3045, 0]], "relaxed_in": "PBEsol", "starting_structure": "a measured one from the Crystallography Open Database", "before_relaxation": {"space_group": "I4/m", "cell": {"a": 5.984, "c": 8.482}, "sites": [["Ba", "4d", 0, 0.5, 0.25], ["Tb", "2a", 0, 0, 0], ["Nb", "2b", 0, 0, 0.5], ["O", "4e", 0, 0, 0.271], ["O", "8h", 0.242, 0.292, 0]]}}, "measured": ["Measured at an unlisted temperature: a = 5.984 Å and c = 8.482 Å (Fu and IJdo, Journal of Solid State Chemistry 179, 1022, 2006; COD 1528501). The relaxed volume is 1.9% smaller. In the measured cell, the relaxed fractional coordinates put every atom within 0.13 Å of its measured place."], "notes_on_the_results": {"notes": ["Relaxed Ba₂TbNbO₆: space group I4/m, 10 atoms in the primitive cell, 14.91 Å³ per atom, 6.93 g/cm³", "Neighbours: Ba has 12 O (4 at 2.76, 4 at 2.97 and 4 at 3.22 Å) [BaO₁₂ cuboctahedron]. Tb has 6 O at 2.25 Å [TbO₆ octahedron]. Nb has 6 O (4 at 1.99 and 2 at 2.00 Å) [NbO₆ octahedron]. O1 has 1 Nb at 2.00 Å, 1 Tb at 2.25 Å and 4 Ba at 2.97 Å. O2 has 1 Nb at 1.99 Å, 1 Tb at 2.25 Å and 4 Ba (2 at 2.76 and 2 at 3.22 Å). The shortest Ba–Tb distance is 3.64 Å and Ba–Nb 3.64 Å.", "Formation energy: −3.178 eV per atom, from bcc Ba (space group Im-3m), hcp Tb (space group P6_3/mmc), bcc Nb (space group Im-3m) and O₂ molecules.", "Holding 4f in the core can leave false steps in formation energy against La and Lu, which keep it in the valence. We haven't measured them in PBEsol. A frozen 4f shell overstates the lanthanides' contraction. In our r²SCAN tests against measured cells, insulators' volumes were typically 2% too large with Pr or Nd and 1 to 2% too small with Dy to Tm, against 0.5% too large with Y, La or Lu. Tb's filled 4f level can really lie above the anions' bands, and narrow the gap greatly. Tb₂O₃'s measured optical gap is 3.8 eV (quoted by Gillen et al., arXiv:1208.0503), while in our test HSE06 gave 5.1 with that shell frozen.", "Magnetism: no moments survive from a start with parallel spins. Tb's 4f moment is left out, since its 4f electrons are held in the core.", "Band gap (PBEsol): 3.14 eV, indirect, from a point near k = (0.14, 0, 1) to the zone-boundary point k = (0.5, 0.5, 0). The least direct gap is 3.17 eV, at the zone-boundary point k = (0.5, 0.5, 0). Here k is in the reciprocal axes of the conventional cell."]}, "run_times": {"this_calculation": ["Our DFT code, PBEsol single point, 2 runs (10 atoms): 5 s (245 k-points) and 6 s (4×4×4 k-mesh, spin-polarised) on 4 vCPUs (AMD EPYC).", "Our DFT code, PBEsol relaxation (10 atoms, 4×4×4 k-mesh, 6 steps): 12 s on 4 vCPUs (AMD EPYC).", "Our DFT code, PBEsol single point with band energies, 2 runs (10 atoms, 4×4×4 k-mesh): 5 s (bands at 26 k-points) and 7 s (bands at 77 k-points) on 4 vCPUs (AMD EPYC).", "Together these used 2.3 vCPU-minutes."]}}